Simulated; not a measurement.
{"formula": "Ga7AlAs8", "space_group": "F-43m", "property": "a dopant's or impurity's charge states, levels and formation energy", "of": {"defect": "Ge on Ga's site", "site": ["Ga", "4a", 0, 0, 0]}, "series": ["Guests on Ga's site in Ga7AlAs8 (F-43m)", "Ge on Ga's site in different crystals"], "results": {"r²SCAN": {"method": {"name": "r²SCAN supercell at one k-point, searched from several starting structures in PBEsol, corrected for its size, and set against HSE06's band edges, with the energies of the states that are stable or nearly so from a larger supercell of 128 atoms at four k-points", "program": "VASP 6.6.1 for the supercells and the alignment of the band edges, and our DFT code for the host's permittivities, gap in HSE06 and competing phases, with our own scripts for the search, the relaxations and the size correction", "known_error": "As it's run here, 16 levels of single donors were 0.12 eV from measured ones on average, or 39% of their mean depth. It gave no value for 4 more, which may be the harder ones. The tests of the method as it's run here weren't blind: the calculation, and our rules for which values count, were refined after results on those cases had been seen, though nothing was fitted to them. With earlier builds and no larger supercell, a blind test missed our pass mark on 20 donors, whose depths were 0.15 eV from measured ones on average (75% of the mean depth). Formation energies were checked only for 8 interstitial 3d metals in Si, and were 0.43 eV (16%) from measured ones on average, and mostly too low.", "formation_energies": "They are VASP's, all shifted by under 0.01 eV, which is our DFT code's difference from it on single points at a charge of +1, each with its own elements. That is because VASP's PAW files here are lighter."}, "values": {"host_band_gap_in_HSE06_eV": 1.48, "stable_charges": [1, 0], "transition_levels": [{"charges": "+1/0", "rests_on": "a hydrogen-like model with r²SCAN's band mass", "above_valence_band_eV": 1.48, "below_conduction_band_eV": 0.01, "kind": "shallow donor"}], "formation_energy_with_fermi_level_at_valence_band_top_eV": {"+1": -0.4, "0": 1.08, "-1": 3.04}, "formation_energy_with_fermi_level_in_mid_gap_eV": 0.35, "growth_for_these_energies": {"favours_the_defect": "most", "chemical_potentials_from_elements_at_0_K_eV": {"Ge": -0.05, "Ga": -0.83}, "in_equilibrium_with": ["solid GeAs from the Materials Project", "solid GaAs from the Materials Project"]}}, "bader_charges": {"method": "Bader's partition of r²SCAN's density in our DFT code, on VASP's structures and spins, in units of e. They are usually much smaller than formal charges.", "by_the_cell's_charge": {"+1": {"guest": 0.54, "atom_that_it_replaces": 0.77, "nearest_neighbours": [{"element": "As", "count": 4, "mean_charge": -0.65, "in_the_perfect_crystal": -0.77}]}}}, "second_code": {"method": "Our DFT code repeated the stable states in r²SCAN as single points on VASP's structures and spins, with its own PAW files and its own energies of the elements. It then searched each for a lower electronic state, with the spin free and the atoms held. The structures, the band edges, any change in a larger supercell and any hydrogen-like estimate are taken from the first calculation, so those aren't checked.", "formation_energy_from_the_elements_in_mid_gap": {"VASP_eV": 1.14, "dft_eV": 1.13, "difference_as_percent": -0.1}, "search_by_charge": {"+1": "It found no state more than 0.05 eV lower."}}}, "HSE06": {"method": {"name": "HSE06 supercell at one k-point, with the atoms relaxed from where r²SCAN left them after a search in PBEsol, and corrected for its size, with r²SCAN's changes of energy in a larger supercell of 128 atoms at four k-points", "program": "Our DFT code, after the semilocal runs in VASP 6.6.1, with our own scripts for the search, the relaxations and the size correction", "known_error": "As it's run here, 19 levels of single donors were 0.10 eV from measured ones on average, or 32% of their mean depth. It gave no value for 1 more, which may be the harder ones. The tests of the method as it's run here weren't blind: the calculation, and our rules for which values count, were refined after results on those cases had been seen, though nothing was fitted to them. With an earlier build of VASP, no larger supercell and the atoms held, a blind test missed our pass mark on 20 donors, whose depths were 0.13 eV from measured ones on average (59% of the mean depth)."}, "values": {"host_band_gap_eV": 1.48, "stable_charges": [1, 0], "transition_levels": [{"charges": "+1/0", "rests_on": "a hydrogen-like model with r²SCAN's band mass", "above_valence_band_eV": 1.48, "below_conduction_band_eV": 0.0, "kind": "shallow donor"}]}}, "DD-RSH-CAM": {"method": {"name": "DD-RSH-CAM supercell at one k-point, with the atoms relaxed from where r²SCAN left them after a search in PBEsol, and corrected for its size, with r²SCAN's changes of energy in a larger supercell of 128 atoms at four k-points", "program": "Our DFT code, after the semilocal runs in VASP 6.6.1, with our own scripts for the search, the relaxations and the size correction", "known_error": "As it's run here, 20 levels of single donors were 0.15 eV from measured ones on average, or 50% of their mean depth, and mostly too deep. The tests of the method as it's run here weren't blind: the calculation, and our rules for which values count, were refined after results on those cases had been seen, though nothing was fitted to them. With an earlier build of VASP, no larger supercell and the atoms held, a blind test missed our pass mark on 17 donors, whose depths were 0.19 eV from measured ones on average (79% of the mean depth)."}, "values": {"host_band_gap_eV": 1.71, "stable_charges": [1, 0], "transition_levels": [{"charges": "+1/0", "above_valence_band_eV": 1.66, "below_conduction_band_eV": 0.05, "doubt": "One of its states may have a widely spread carrier, so it is less sure"}]}}}, "agreement": "The functionals r²SCAN, HSE06 and DD-RSH-CAM agree that this defect can turn positive (a donor level), and that it is stable at a charge of +1 and 0. A level counts here however deep it is, and needn't dope the crystal. The one level that can be compared is (+1/0): r²SCAN, HSE06 and DD-RSH-CAM put it 100%, 100% and 97% of the way up their gaps, and differ by 3% of the gap. In r²SCAN and HSE06 it is taken as shallow, with a hydrogen-like model's depth. These results aren't independent: the hybrids start from r²SCAN's structures and spins, or from each other's, and try no other charge, and r²SCAN takes HSE06's band edges.", "formation_energy_from_the_elements_in_mid_gap": {"about": "The guest comes from its element at 0 K, and any atom that it replaces returns to its own, so no compound limits their chemical potentials. The Fermi level is in the middle of HSE06's gap, and each method has its own lowest charge there. The elements have r²SCAN's structures and magnetic orders in each method, but for weak moments and moves worth under 0.05 eV, and any change that r²SCAN found in a larger supercell is added in each. Unless it's noted otherwise, the r²SCAN and rev-vdW-DF2 values are VASP's, shifted by our DFT code's difference from it on single points in r²SCAN. The HSE06 value comes from the same code and supercells as its levels, with no dispersion forces. The rev-vdW-DF2 value comes from single points in VASP on r²SCAN's structures and spins, at each charge within 0.5 eV of the lowest in r²SCAN. HSE06's and rev-vdW-DF2's formation energies haven't been checked against measurements.", "r²SCAN": {"program": "VASP, shifted towards our DFT code", "charge": 1, "energy_eV": 1.13}, "HSE06": {"program": "our DFT code", "charge": 1, "energy_eV": 1.07, "by_charge_with_fermi_level_at_valence_band_top_eV": {"+1": 0.33}}, "rev-vdW-DF2": {"program": "VASP, shifted towards our DFT code", "charge": 1, "energy_eV": 0.94}, "agreement": {"on_the_sign": "they agree", "spread_eV": 0.19, "spread_as_percent_of_the_mean_size": 18}}, "explaining_quantities": {"about": "These are for the first supercell, and the charges that came out stable, except those whose energy is only an estimate. Each functional relaxes from the last one's structure, and stops once it's predicted to gain under 8 meV more (16 in r²SCAN, after its first step), so distances may be a few hundredths of an Å off its own minimum, or still the last one's. One k-point can split bonds that should be equal, by as much as 6% for a soft centre in a narrow gap, and so a splitting of that size doesn't show a real distortion. A guest's move off its site may be false too. Orbitals are Kohn–Sham ones at the supercell's one k-point, which misses the band edges, and count from that functional's own valence-band top with no correction for the cell's charge, so they aren't transition levels. The nearest atoms needn't all be bonded.", "host_band_edges_on_r²SCAN's_structure_with_the_mean_potentials_aligned": {"r²SCAN": {"valence_band_top_eV": 0.0, "conduction_band_bottom_eV": 1.06}, "HSE06": {"valence_band_top_eV": -0.17, "conduction_band_bottom_eV": 1.31}}, "host_static_permittivity_in_r²SCAN_principal_values": [13.1, 13.1, 13.1], "r²SCAN": {"moments_and_shares": "within VASP's atomic spheres", "nearest_atoms_of_the_replaced_atom_Å": {"As": [2.45, 2.46, 2.46, 2.46]}, "by_charge": {"+1": {"no_atom_moved_in_this_functional": true, "nearest_atoms_Å": {"As": [2.46, 2.46, 2.46, 2.46]}, "guest_off_its_site_Å": 0.01, "largest_move_of_a_host_atom_Å": 0.04, "the_cell's_moment_μB": 0, "highest_filled_orbital": {"eV": -0.26, "percent_on_the_guest": 1}, "lowest_empty_orbital": {"eV": 1.32, "percent_on_the_guest": 13}}}}, "HSE06": {"moments_and_shares": "Hirshfeld's and Voronoi's, in our DFT code", "nearest_atoms_of_the_replaced_atom_Å": {"As": [2.45, 2.46, 2.46, 2.46]}, "by_charge": {"+1": {"no_atom_moved_in_this_functional": true, "nearest_atoms_Å": {"As": [2.46, 2.46, 2.46, 2.46]}, "guest_off_its_site_Å": 0.01, "largest_move_of_a_host_atom_Å": 0.04, "the_cell's_moment_μB": 0, "highest_filled_orbital": {"eV": -0.29, "percent_on_the_guest": 1}, "lowest_empty_orbital": {"eV": 1.74, "percent_on_the_guest": 9}}}}, "DD-RSH-CAM": {"moments_and_shares": "Hirshfeld's and Voronoi's, in our DFT code", "nearest_atoms_of_the_replaced_atom_Å": {"As": [2.46, 2.46, 2.46, 2.46]}, "by_charge": {"+1": {"nearest_atoms_Å": {"As": [2.45, 2.45, 2.45, 2.45]}, "guest_off_its_site_Å": 0.01, "largest_move_of_a_host_atom_Å": 0.03, "the_cell's_moment_μB": 0, "highest_filled_orbital": {"eV": -0.28, "percent_on_the_guest": 1}, "lowest_empty_orbital": {"eV": 1.86, "percent_on_the_guest": 9}}, "0": {"nearest_atoms_Å": {"As": [2.48, 2.48, 2.48, 2.49]}, "guest_off_its_site_Å": 0.07, "largest_move_of_a_host_atom_Å": 0.06, "the_cell's_moment_μB": 1, "moment_on_the_guest_μB": 0.13, "highest_filled_orbital": {"eV": 1.38, "percent_on_the_guest": 13}, "lowest_empty_orbital": {"eV": 1.9, "percent_on_the_guest": 9}}}}}, "structure": {"host": {"relaxed_in": "r²SCAN", "relaxed_by": "our DFT code", "cell": {"a": 11.34}, "sites": [["Ga", "4a", 0, 0, 0], ["Ga", "24g", 0.0002, 0.25, 0.25], ["Al", "4b", 0.5, 0.5, 0.5], ["As", "16e", 0.3751, 0.3751, 0.3751], ["As", "16e", 0.875, 0.875, 0.875]], "starting_structure": "an ordered model of a disordered alloy, made by putting other elements into a structure from the Materials Project or the Crystallography Open Database and relaxing it with the learned potential PET-OMat"}, "defect_in_r²SCAN": {"supercell_vectors_Å": [[0.0, 11.34, 0.0], [-11.34, 0.0, 0.0], [0.0, 0.0, 11.34]], "the_16_nearest_atoms_from_the_guest_by_charge_Å": {"+1": [["As", 1.42, 1.42, -1.42], ["As", -1.43, -1.43, -1.41], ["As", -1.43, 1.41, 1.43], ["As", 1.41, -1.43, 1.43], ["Ga", 2.83, -2.85, -0.03], ["Ga", 0.03, -2.85, -2.84], ["Ga", -2.85, 0.03, -2.84], ["Ga", -2.85, 2.84, -0.03], ["Ga", 2.84, 0.03, 2.85], ["Ga", 0.03, 2.84, 2.85], ["Ga", 2.84, -0.03, -2.84], ["Ga", -0.03, 2.84, -2.84], ["Ga", 2.85, 2.85, 0.03], ["Ga", -2.85, -2.85, 0.04], ["Ga", -2.85, -0.04, 2.85], ["Ga", -0.04, -2.85, 2.85]]}}}, "notes": {"on all the methods": ["Charges from +1 to −1 were calculated, in a supercell of 64 atoms whose images lie 11.3 Å apart. There, at one mean-value k-point, away from Γ, VASP relaxed 41 defect structures with PBEsol, and then, with r²SCAN, the best at each charge that the defect held. A relaxation stops, often at its first step in the second functional, once it is predicted to gain under 4 meV more in the first or 8 meV in the second (16 after its first step), and that gain is counted. One that runs out of steps may have up to 50 meV left. The size correction (after Kumagai and Oba) uses a static permittivity of 13.1. Of the structures in PBEsol, 12 began from random distortions on the reported site, at charges of +1, 0 and −1. Where PBEsol left other forms near the best there, the lowest few were relaxed in r²SCAN too. Last, two in PBEsol began from the best structure of a nearby charge. That stage found no clearly lower state that is counted. Each of two sites of Ga had its own search through the charges. The numbers here are for the site Ga1, on which the defect costs least in r²SCAN, to within 0.05 eV, at a charge of +1.", "The levels on the other site are only for information, and are from r²SCAN's energies in the first supercell, counted from HSE06's valence-band top. On Ga2 it costs 0.02 eV more in mid-gap, and has (+1/0) shallow, under 0.01 eV from the conduction-band bottom by a hydrogen-like model.", "Only the nearest neighbours are listed, so longer bonds may be left out.", "An element's sites are numbered in the order in which the structure lists them.", "Every value leaves out spin–orbit coupling, which in r²SCAN narrows the host's gap by 0.10 eV (10%).", "The host was relaxed with its symmetry kept. On a coarser k-mesh that both codes took, VASP's gap with the supercell's PAW files differs from our DFT code's in HSE06 by −0.015 eV (−1.0%), and in DD-RSH-CAM by −0.066 eV (−3.8%). The conduction-band bottom is set by our DFT code's gap, so depths below it from VASP's cells would change by as much against VASP's own.", "DD-RSH-CAM's share of exact exchange comes from the electronic permittivity in r²SCAN, and wasn't made self-consistent. Fitted to the screening in the random-phase approximation on r²SCAN's bands, its inverse range is 1.20 Å⁻¹.", "The search can still miss a lower structure. In 91 settled defects of a random sample, twelve further random starting structures at each charge that they held lowered the least energy at some Fermi level by over 0.1 eV in 11, in r²SCAN's first supercell. The median of those falls was 0.4 eV (17% of the gap), and the largest 1.9 eV. Counting unstable charges too, 27 of 424 states fell by over 0.1 eV. This record's values include no such further random structures.", "To scale any error here, 0.1 eV is 6.7% of this crystal's gap in HSE06. The tests and other runs of ours that the methods' notes cite mostly used earlier builds of the programs."], "on r²SCAN": ["Aligned by the mean electrostatic potential, HSE06's valence-band top lies 0.17 eV below r²SCAN's, and its conduction-band bottom 0.25 eV above r²SCAN's, whose gap is 1.06 eV with the supercell's settings. Unless it is said below, a deep level stays put while those edges move, so its depth changes by that edge's shift.", "With r²SCAN, VASP also relaxed the states that are stable or nearly so in a larger supercell, of 128 atoms whose images lie 16.0 Å apart, and corrected them likewise. That changed their energies by 0.00 eV at +1 and +0.12 eV at 0. In that cell they and the perfect crystal were last relaxed with four k-points in place of one, which by itself changed their energies by up to 0.01 eV, except that a state with a trapped or a widely spread carrier kept one, and takes that change from a state without it. The results include those changes, while the structures are the first cell's. Any other charge takes the change of the nearest one that was repeated. Counting from the valence-band top, the first cell alone gave (+1/0) shallow, under 0.01 eV from the conduction-band bottom by a hydrogen-like model.", "The level (+1/0) is shallow: no deeper state of its electron was found by a search that began in PBEsol, and a hydrogen-like model with a calculated band mass of 0.082 free-electron masses binds it by under 0.01 eV. No negative state was found to be stable in the gap (though the crossing (+1/−1) lies only 0.24 eV inside the conduction band).", "At a charge of +1, it has 4 As at 2.46 Å, where Ga had 4 As at 2.46 Å.", "At a charge of −1 it or the atoms near it can rearrange, but the best such structure that was found misses being stable by 0.48 eV where it comes nearest: it has 3 As at 2.48 Å and 3 Ga at 3.01 Å, where Ga had 4 As at 2.46 Å (of which 1 As is now 3.68 Å away), and lies 1.4 Å off the site.", "These energies put the crystal 2 meV per atom above its competing phases of other formulas, which is within the functional's error, so it is taken as level with them, which narrows the chemical potentials' range or fixes them.", "With the Fermi level less than 0.40 eV above the valence-band top its energy is below zero, so it would form until it had pushed the Fermi level back.", "The chemical potentials rest on energies at 0 K in r²SCAN, by our DFT code, of the elements, the host and any competing phases, each relaxed within its symmetry and searched for lower magnetic states in small cells. Those phases were picked from lists of known and predicted crystals by earlier calculations and learned potentials' estimates, so one may have been missed. Unmeasured cells that seem to be only the host with a little of the guest weren't counted.", "The formation energy depends only on the difference between the two chemical potentials, and other pairs may give the same."], "on HSE06": ["Our DFT code then relaxed the perfect cell and three of the defect's structures in HSE06, on the same lattice. The perfect cell's atoms hardly moved. The valence-band top and the gap of 1.48 eV are HSE06's by our DFT code for the crystal's own cell, whose atoms were relaxed likewise, but on a k-mesh and with its symmetry kept. That hardly changed the gap.", "At each structure's end our DFT code searched for a lower electronic state, with the net spin free. The atoms were held in that search, so it can miss a state that is lower only once they have moved. For the states that count it found none more than 0.03 eV lower.", "With r²SCAN, VASP also relaxed the states that are stable or nearly so in a larger supercell, of 128 atoms whose images lie 16.0 Å apart, and corrected them likewise. That changed their energies by 0.00 eV at +1 and +0.12 eV at 0. In that cell they and the perfect crystal were last relaxed with four k-points in place of one, which by itself changed their energies by up to 0.01 eV, except that a state with a trapped or a widely spread carrier kept one, and takes that change from a state without it. HSE06 wasn't run in that cell, and its energies at those charges are given the same changes. Any other charge takes the change of the nearest one that was repeated.", "As the Fermi level rises through the gap, the defect's charge goes from +1 to 0. (+1/0) is shallow: no deeper state of its electron was found, and a hydrogen-like model with a calculated band mass of 0.082 free-electron masses binds it by under 0.01 eV. No negative state was found to be stable in the gap (though the crossing (+1/−1) lies only 0.29 eV inside the conduction band).", "Counting from the valence-band top, the study from r²SCAN's energies, in the same gap, has (+1/0) shallow, under 0.01 eV from the conduction-band bottom by a hydrogen-like model.", "At a charge of +1, it has 4 As at 2.46 Å, where Ga had 4 As at 2.46 Å.", "At a charge of −1 it can rearrange, but the best such structure that was found misses being stable by 0.58 eV where it comes nearest: it has 3 As at 2.48 Å and 3 Ga at 3.01 Å, where Ga had 4 As at 2.46 Å (of which 1 As is now 3.61 Å away), and lies 1.4 Å off the site.", "The defect's own relaxation in HSE06 gained 0.00 eV at +1, 0.01 eV at 0 and 0.02 eV at −1.", "A shallow level's depth isn't the hybrid's own, since the model takes the mass and permittivity that the study in r²SCAN used."], "on DD-RSH-CAM": ["Our DFT code then relaxed the perfect cell and three of the defect's structures in DD-RSH-CAM, on the same lattice. The perfect cell's atoms moved by up to 0.01 Å, which gained 0.00 eV, and the defect's structures were given the same moves beforehand. The valence-band top and the gap of 1.71 eV are DD-RSH-CAM's by our DFT code for the crystal's own cell, whose atoms were relaxed likewise, but on a k-mesh and with its symmetry kept. That hardly changed the gap. DD-RSH-CAM's share of exact exchange falls from 100% at short range to 9% at long range, which is the inverse of the crystal's electronic permittivity, and is half way between at 0.4 Å.", "A carrier is widely spread in the hybrid. Such an electron's level is less sure.", "At each structure's end our DFT code searched for a lower electronic state, with the net spin free. The atoms were held in that search, so it can miss a state that is lower only once they have moved. For the states that count it found none more than 0.03 eV lower.", "With r²SCAN, VASP also relaxed the states that are stable or nearly so in a larger supercell, of 128 atoms whose images lie 16.0 Å apart, and corrected them likewise. That changed their energies by 0.00 eV at +1 and +0.12 eV at 0. In that cell they and the perfect crystal were last relaxed with four k-points in place of one, which by itself changed their energies by up to 0.01 eV, except that a state with a trapped or a widely spread carrier kept one, and takes that change from a state without it. DD-RSH-CAM wasn't run in that cell, and its energies at those charges are given the same changes. Any other charge takes the change of the nearest one that was repeated.", "As the Fermi level rises through the gap, the defect's charge goes from +1 to 0. (+1/0) lies 1.66 eV above the valence-band top and 0.05 eV below the conduction-band bottom. No negative state was found to be stable in the gap (though the crossing (0/−1) lies only 0.25 eV inside the conduction band).", "Counting from the valence-band top, the study from r²SCAN's energies, in HSE06's gap of 1.5 eV, has (+1/0) shallow, under 0.01 eV from the conduction-band bottom by a hydrogen-like model.", "At a charge of +1, it has 4 As at 2.45 Å, where Ga had 4 As at 2.46 Å. At a charge of 0, with one unpaired electron and 40% of the atoms' spin on one Ge and three As, it has 4 As at 2.48 Å, where Ga had 4 As at 2.46 Å.", "At a charge of −1 it can rearrange, but the best such structure that was found misses being stable by 0.25 eV where it comes nearest: it has 3 As at 2.47 Å and 3 Ga at 3.00 Å, where Ga had 4 As at 2.46 Å (of which 1 As is now 3.57 Å away), and lies 1.4 Å off the site.", "The defect's own relaxation in DD-RSH-CAM gained 0.00 eV at +1, 0.01 eV at 0 and 0.04 eV at −1. At a charge of 0 a carrier has a wide orbital, which in so small a cell gains up to 0.15 eV too much by exchange with itself, so it may be bound that much less."]}, "run_times": ["HSE06 single point, with a search for lower states, in our DFT code (64 atoms): 180 s on 8 vCPUs (AMD EPYC).", "HSE06 relaxation, with a search for lower states, in our DFT code, 4 runs (64 atoms): 117 to 1,301 s each on 8 vCPUs (AMD EPYC, Intel Xeon).", "HSE06 band edges of the host in our DFT code, 2 runs (16 atoms): 17 to 40 s each on 16 vCPUs (AMD EPYC, Intel Xeon).", "HSE06 relaxation of the host's own cell in our DFT code (16 atoms): 37 s on 16 vCPUs (Intel Xeon).", "DD-RSH-CAM single point, with a search for lower states, in our DFT code (64 atoms): 259 s on 8 vCPUs (AMD EPYC).", "DD-RSH-CAM relaxation, with a search for lower states, in our DFT code, 4 runs (64 atoms): 169 to 896 s each on 8 vCPUs (AMD EPYC, Intel Xeon).", "DD-RSH-CAM band edges of the host in our DFT code (16 atoms): 20 s on 16 vCPUs (AMD EPYC).", "DD-RSH-CAM relaxation of the host's own cell in our DFT code (16 atoms): 61 s on 8 vCPUs (AMD EPYC).", "DD-RSH-CAM band edges of the host in our DFT code (16 atoms): 48 s on 8 vCPUs (AMD EPYC).", "HSE06 single point of a reference in our DFT code, 2 runs (2 to 4 atoms): 16 to 23 s each on 8 vCPUs (AMD EPYC).", "r²SCAN single point, with a search for lower states, in our DFT code, 2 runs (64 atoms): 51 to 52 s each on 8 vCPUs (AMD EPYC).", "r²SCAN single point of a reference in our DFT code, 2 runs (2 to 4 atoms): 4 s each on 8 vCPUs (AMD EPYC)."]}